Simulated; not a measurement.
{"formula": "TaPtS5", "space_group": "Cmcm", "property": "Seebeck coefficient against doping and temperature", "of": {"carriers": "electrons"}, "method": {"name": "Boltzmann equation at a constant relaxation time, on r²SCAN's bands with spin–orbit coupling and without rVV10", "program": "The DFT code and BoltzTraP2 26.3.1", "known_error": "In our tests on six undoped semimetals at 300 K, it had the wrong sign in four, and missed the measured coefficients by 9 to 177 μV/K. In later tests with the DFT code on ScAs and WSi₂, whose bands overlap by over 1 eV, it had the right signs, and missed their small coefficients by up to 7 μV/K. Our only test on a doped crystal whose bands overlap by over 0.1 eV in r²SCAN was Cu₃SbSe₄, which is really a semiconductor, and there it missed measured coefficients by up to 340 μV/K. Our checks add no k-points between the lines that a note describes, so a value can occasionally be off by several times what they show, above all where many bands cross near an edge, as in a supercell."}, "notes": ["Each mass is that of one parabolic band with as many electrons and the same conductivity or Seebeck coefficient. Those are of the electrons alone, and count the undoped crystal's own among them.", "While one sign of carrier conducts, the coefficient depends on how the relaxation time changes with energy, and not on its length. The second set of values has scattering in proportion to the density of states, which in doped crystals missed measurements by more, nearly always falling short, and sometimes had the wrong sign. Among undoped semimetals it had the measured sign in CoSi, NbP, NbAs, TaAs and ScAs, but on r²SCAN's bands not in Fe₂VAl.", "Doping only moves the Fermi level in the static crystal's bands, which is crude at 10²¹ per cm³. Phonon drag and polarons are left out, and whether the crystal can be so doped or so heated isn't calculated."], "caution": "Some of these results are doubtful; see the notes after them.", "values": {"net_doping_per_cm3": [1e+18, 1e+19, 1e+20, 1e+21], "seebeck_coefficient_microvolt_per_K": {"300 K": [4, 4, 4, -5], "600 K": [6, 6, 5, -7], "900 K": [5, 5, 4, -4]}, "seebeck_coefficient_with_scattering_by_density_of_states_microvolt_per_K": {"300 K": [-24, -24, -25, -14], "600 K": [-36, -36, -36, -18], "900 K": [-38, -38, -37, -20]}, "seebeck_coefficient_by_axis_microvolt_per_K": {"a": {"300 K": [1, 1, 1, -4], "600 K": [0, 0, 0, -7], "900 K": [0, 0, 0, -4]}, "b": {"300 K": [86, 86, 89, 46], "600 K": [128, 129, 133, 135], "900 K": [146, 146, 150, 177]}, "c": {"300 K": [8, 8, 7, -6], "600 K": [10, 10, 8, -9], "900 K": [6, 6, 5, -8]}}, "conductivity_over_relaxation_time_1e18_per_ohm_m_s": {"300 K": [99, 99, 98, 99], "600 K": [100, 100, 100, 100], "900 K": [100, 100, 100, 100]}, "conductivity_over_relaxation_time_by_axis_1e18_per_ohm_m_s": {"a": {"300 K": [200, 200, 200, 200], "600 K": [200, 200, 200, 210], "900 K": [210, 210, 210, 210]}, "b": {"300 K": [4.8, 4.8, 4.3, 1.1], "600 K": [5.4, 5.4, 4.9, 1.8], "900 K": [5.9, 5.9, 5.5, 2.6]}, "c": {"300 K": [92, 92, 91, 91], "600 K": [95, 95, 94, 95], "900 K": [98, 98, 98, 99]}}, "undoped_seebeck_coefficient_microvolt_per_K": {"300 K": 4, "600 K": 6, "900 K": 5}, "undoped_seebeck_coefficient_with_scattering_by_density_of_states_microvolt_per_K": {"300 K": -24, "600 K": -36, "900 K": -38}, "undoped_seebeck_coefficient_by_axis_microvolt_per_K": {"a": {"300 K": 1, "600 K": 0, "900 K": 0}, "b": {"300 K": 86, "600 K": 128, "900 K": 146}, "c": {"300 K": 8, "600 K": 10, "900 K": 6}}, "undoped_conductivity_over_relaxation_time_1e18_per_ohm_m_s": {"300 K": 99, "600 K": 100, "900 K": 100}, "undoped_conductivity_over_relaxation_time_by_axis_1e18_per_ohm_m_s": {"a": {"300 K": 200, "600 K": 200, "900 K": 210}, "b": {"300 K": 4.8, "600 K": 5.4, "900 K": 6.0}, "c": {"300 K": 92, "600 K": 95, "900 K": 98}}, "undoped_carriers_of_each_sign_per_cm3": {"300 K": 2.7e+21, "600 K": 2.8e+21, "900 K": 2.8e+21}, "fermi_level_above_the_conduction_band_bottom_eV": {"300 K": [0.87, 0.87, 0.88, 0.99], "600 K": [0.88, 0.88, 0.89, 1.0], "900 K": [0.89, 0.89, 0.9, 1.0]}, "conductivity_mass_in_electron_masses": {"300 K": [1.8, 1.8, 1.7, 1.7], "600 K": [1.8, 1.8, 1.8, 1.8], "900 K": [1.8, 1.8, 1.8, 1.8]}, "seebeck_mass_in_electron_masses": {"300 K": [0.88, 0.87, 0.84, 0.4], "600 K": [0.71, 0.71, 0.69, 0.41], "900 K": [0.59, 0.59, 0.57, 0.39]}, "highest_power_factor_over_relaxation_time_1e10_W_per_m_K2_s": {"300 K": null, "600 K": 0.43, "900 K": null}, "doping_at_that_power_factor_per_cm3": {"300 K": null, "600 K": 1e+21, "900 K": null}, "seebeck_coefficient_at_that_power_factor_microvolt_per_K": {"300 K": null, "600 K": -7, "900 K": null}, "overlap_of_these_bands_eV": 1.47}, "structure": {"cell": {"a": 3.376, "b": 12.066, "c": 13.569}, "sites": [["Pt", "4a", 0, 0, 0], ["Ta", "4c", 0, 0.4964, 0.25], ["S", "4c", 0, 0.846, 0.25], ["S", "8f", 0, 0.1026, 0.1486], ["S", "8f", 0, 0.3941, 0.0801]], "relaxed_in": "r²SCAN+rVV10", "starting_structure": "a calculated one from the Open Quantum Materials Database"}, "ground_state": {"method": "r²SCAN+rVV10", "program": "dft", "energy_above_hull_meV_per_atom": 63, "magnetic_order": "none"}, "notes_on_the_results": {"notes": ["The undoped crystal's own electrons and holes change the coefficient by 10 μV/K or more up to 10²⁰ per cm³ at 300 K, up to 10²⁰ at 600 K and up to 10²¹ at 900 K, and the second set's often at heavier doping and lower temperature too. Those values, of which some even have their sign reversed, hang on the overlap, and on giving electrons and holes the same relaxation time. r²SCAN can close a real gap. HSE06 gives these bands no gap.", "The bands have an overlap of 1.47 eV, against an overlap of 1.52 eV without spin–orbit coupling. A narrow gap or an overlap can change much with the method, and these results with it.", "The sums count the calculated bands' states within 1.2 eV of the band edges, with BoltzTraP2's limit on the Fermi function's argument (fd._FD_XMAX) set to 60. For the second set, our script finds the mean squared velocity at each energy in bins of 0.005 meV, on up to eight randomly shifted k-meshes.", "BoltzTraP2 interpolated the bands from 2,748 k-points that symmetry leaves distinct, and misses further points in and around the overlap by about 2 meV. The crystal's lattice planes lie up to 13.6 Å apart, so each k-point near a band edge was put on a line of 16 across the zone, at right angles to those planes. As a check, the sums were repeated with lines of half as many, and with a Fourier series that is smoother from one line to the next, and on a coarser mesh of the interpolated bands, each time with other random shifts. That changes the given tables of Seebeck coefficients and conductivities by 4% or less, with a coefficient's size taken as at least 86 μV/K and at most 500. Any that it changes by over 5%, or doesn't give, is null, as is an axis's coefficient wherever its conductivity is. So is any mass or power factor that rests on one, or itself changes by over 10%, or whose best doping isn't settled.", "If the real crystal has a gap, even HSE06 may leave it too narrow or closed, since the structure was relaxed without one, which can move the bonds that set it.", "The undoped values hang on the overlap, and the coefficient above all on the assumption that electrons and holes have the same relaxation time. At 300, 600 and 900 K the two sets disagree even in its sign, so the bands alone don't settle it.", "The values without an axis are for grains of all orientations side by side. It can conduct under 5% as well along b as it does at best, so the coefficient there is of little use, and a few carriers of the other sign can set it.", "The highest power factor is sought among the dopings of 10¹⁷ to 10²¹ per cm³ that give the coefficient the carriers' own sign, and leave the Fermi level within 0.5 eV of the overlap. At 600 K it is still rising at one of those limits. At 600 K its coefficient is under 100 μV/K in size, so the carriers' own conduction of heat would leave a poor thermoelectric."]}, "run_times": {"this_property": ["r²SCAN single point (14 atoms, 48 k-points): 9 s on 4 vCPUs (AMD EPYC).", "r²SCAN single point (14 atoms, 320 k-points): 10 s on 16 vCPUs (AMD EPYC).", "r²SCAN single point with band energies (14 atoms, 225 k-points, bands at 188 k-points): 15 s on 16 vCPUs (AMD EPYC).", "r²SCAN+SOC single point with band energies, 4 runs (14 atoms, 192 k-points): from 55 s (bands at 44 k-points) to 2.7 min (bands at 270 k-points) on 16 vCPUs (Intel Xeon), summing to 6.8 min.", "r²SCAN+SOC single point with band energies, 8 runs (14 atoms, 192 k-points, bands at 249 k-points): 90 s to 3.2 min each on 16 vCPUs (Intel Xeon), summing to 19 min.", "BoltzTraP2, band interpolation and Boltzmann transport, 4 runs (14 atoms, 18 bands): from 81 s (1,745 irreducible k-points) to 2.6 min (2,748 irreducible k-points) on 4 vCPUs, summing to 8.0 min.", "Together these used 7.5 vCPU-hours."]}}